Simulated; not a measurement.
{"formula": "ZnNi4O6", "space_group": "Cmcm", "property": "a calculation that gave no result", "of": {"calculation": "magnetocrystalline anisotropy", "settings": {"functional": "r2SCAN", "self-consistent": false}}, "method": {"name": "magnetocrystalline anisotropy, for the crystal as relaxed in r²SCAN+U (U = 2.4 eV on Ni)", "program": "dft"}, "notes": ["The remaining notes are on the crystal's structure and ground state.", "r²SCAN+U can choose the wrong magnetic order, or give one to a crystal that really has none."], "caution": "The crystal's structure or ground state is in some doubt; see the notes after the results.", "structure": {"cell": {"a": 2.87, "b": 9.626, "c": 14.773}, "sites": [["Zn", "4c", 0, 0.155, 0.25], ["Ni", "8f", 0, 0.0967, 0.6359], ["Ni", "8f", 0, 0.3638, 0.5445], ["O", "4a", 0, 0, 0], ["O", "4c", 0, 0.8007, 0.25], ["O", "8f", 0, 0.2771, 0.075], ["O", "8f", 0, 0.4536, 0.6596]], "relaxed_in": "r²SCAN+U (U = 2.4 eV on Ni)", "starting_structure": "a calculated one from the Materials Project"}, "ground_state": {"method": "r²SCAN+U", "program": "dft", "energy_above_hull_meV_per_atom": 92, "magnetic_order": "ferrimagnetic", "kind_of_order_is_decided_in_this_method": false}, "notes_on_the_results": {"notes": ["The anisotropy is not settled, since the spins' response to spin–orbit coupling comes out unstable. An unstable response may be the method's fault, or the calculated collinear order may be no minimum.", "The remaining notes are on the crystal's structure and ground state.", "The magnetic order is undecided, since the lowest states are too close to rank with confidence.", "In its magnetic order, a distortion shifts atoms by up to 0.02 Å, which is averaged out in the structure that is given.", "The crystal comes out as a metal with its U, which suits insulators: a U favours moments, and an order of charges or orbitals that would open a gap can be missed."]}, "run_times": {"this_calculation": ["r²SCAN single point with force-theorem magnetic anisotropy, stopped by an error, 3 runs (22 atoms, 324 k-points, spin-polarised): 6.2 to 7.2 min each on 16 vCPUs (Intel Xeon), summing to 20 min."]}}